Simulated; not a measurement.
{"property": "how strain changes a hop's barrier", "host": "fluorite-type CaF2", "formula": "CaF2", "defect": "Ga on a site of Ca paired with a vacancy of Ca", "symbol": "Ga_Ca–v_Ca", "method": "Plane-wave PAW DFT, in a supercell of 120 sites with one k-point away from Γ, Gaussian smearing of 0.01 eV and no symmetry, at 0 K and without vibrations, dispersion or spin–orbit coupling. The starts are the lowest form and the highest saddle of the lowest path for long-range travel that a search with elastic bands had found in r²SCAN, without strain and with an older build. That path keeps the vacancy within 5.5 Å of the guest. r²SCAN relaxed the atoms to 0.005 eV/Å without strain, and to 0.01 at each strain of the series. The saddle, to twice those forces, came from a minimum-mode search that tested its curvature and order once but not its ends, and was mostly followed by relaxations across that mode and our own Newton steps along it. HSE06 and PBEsol each moved the atoms again, without strain. Each method has its own lattice and elastic constants, and its cutoff's middle is 570 eV in r²SCAN, 510 eV in HSE06 and 510 eV in PBEsol. Each relaxed cell was searched for lower electronic states. A strained one starts from the unstrained structure and magnetic order, so another form may come lower under strain. Dipoles come from the stress less the perfect supercell's, averaged over the defect's own symmetry. Charged formation energies have Kumagai and Oba's correction, with r²SCAN's static permittivity and its slope in the strain. Their dipoles take the band edge's own slope, in place of the program's estimated offset. A barrier is a plain difference of energies.", "known_error": "This kind missed its check against measurements. The main methods missed five measured migration volumes, all small, by 93% of their mean size on average. Only one was in a host with a gap, germanium, where r²SCAN has the right sign but over twice the size. No saddle's anisotropy was checked. A migration volume can depend on the supercell's size, mostly in oxides and Ge. In r²SCAN a larger supercell changed 13 of 77 migration volumes by over 10% and 0.5 Å³, with a median of 19% among those. Ten of them were among the 32 in oxides, and two among the five in Ge.", "definitions": "Strain and stress are positive in tension. The conventional cell's a lies along x and its b in the plane of x and y, and tensors are listed as xx, yy, zz, yz, xz and xy. The elastic dipole is minus the formation energy's slope in the strain, with the atoms' chemical potentials fixed. The relaxation volume is that energy's slope in the pressure, where 1 Å³ is 6.24 meV/GPa. It's the crystal's change of volume at a fixed number of sites. An atom's listed neighbours are only its nearest, and may leave out bonds that are over about a tenth longer. So these volumes and the series leave out the new site that a vacancy's atom may take elsewhere, which its formation volume and enthalpy would include. A charged defect's values depend on where its electrons go, and have the Fermi level tied to the valence band's top unless they name the conduction band. Where a strain splits either edge, dipoles and slopes take its mean. The barrier is the saddle's energy over the lowest form's, which needn't lie beside it, and leaves out the defect's formation. The migration dipole is the saddle's less the mean over the lowest form's orientations, and a positive migration volume means that pressure raises the barrier. Under biaxial strain the crystal is a film on the named plane with a free face, and under uniaxial stress a bar along the named direction with free sides, both by linear elasticity. Slopes are for the printed orientation under each equivalent plane or direction. The series takes at each sign the one that lowers the energy most, as if the defect could turn, and does so for the form and the saddle separately, so it gives the easiest copy of this hop, which needn't be enough for long-range travel. The barrier's slopes hold only while a strain splits the lowest form's orientations by less than kT.", "notes": ["Another form lay within 0.15 eV of the lowest, and could fall below it under strain.", "This charge needn't be the stable one at a given Fermi level."], "host_crystal": {"space_group": "Fm-3m", "a_b_c_Å": {"r²SCAN": [5.438, 5.438, 5.438], "HSE06": [5.468, 5.468, 5.468], "PBEsol": [5.42, 5.42, 5.42]}, "volume_per_atom_Å3": {"r²SCAN": 13.4, "HSE06": 13.62, "PBEsol": 13.27}, "bulk_modulus_GPa": {"r²SCAN": 89, "HSE06": 83, "PBEsol": 86}, "elastic_constants_in_r²SCAN_GPa": {"C11": 172, "C12": 48, "C44": 35}, "band_gap_eV": {"r²SCAN": 8.03, "HSE06": 9.34, "PBEsol": 7.24}, "gap_under_pressure_meV_per_GPa": {"r²SCAN": 67.1, "HSE06": 76.0, "PBEsol": 67.5}}, "lowest_form": {"charge": -1, "net_spin_μB": 0, "structure_in_r²SCAN": {"point_group_within_0.1_Å": "m", "in_words": "One Ga has 5 F at 1.85 to 1.95 Å and 1 F at 2.12 Å, and lies 0.27 Å from a site of Ca, which in the perfect crystal has 8 neighbours at a mean 2.35 Å. A site of Ca, which in the perfect crystal has 8 neighbours at a mean 2.35 Å, is empty, with 6 F at 2.51 to 2.62 Å and 2 F at 2.85 to 2.92 Å from its middle. The host's other largest moves are F by 0.77 Å, F by 0.58 Å, F by 0.54 Å and F by 0.48 Å.", "nearest_atoms_Å": ["Ga -1.39 -1.38 -0.13", "F -0.49 -0.46 1.21", "F -2.72 -0.20 -0.83", "F -0.21 -2.72 -0.82", "F -2.40 -2.38 1.16", "F -0.36 -0.36 -1.43", "F -2.63 -2.62 -1.31", "F 2.79 -0.11 1.59", "F -0.10 2.82 1.61", "F 2.85 -0.08 -1.38", "F 2.88 2.85 1.60", "F -0.09 2.86 -1.36", "F 2.90 2.89 -1.40"]}, "Bader_charges_and_volumes_in_r²SCAN": "Ga +2.20 e and 7.0 Å³; the perfect host's Ca +1.69 e and 11.3 Å³; the perfect host's F -0.85 e and 14.4 Å³", "elastic_dipole_eV": {"r²SCAN": [5.0, 5.0, 3.5, -0.3, -0.3, -1.5], "HSE06": [6.1, 6.1, 5.2, -0.3, -0.3, -1.3], "PBEsol": [5.4, 5.4, 4.1, -0.3, -0.3, -1.4]}, "relaxation_volume_Å3": {"r²SCAN": 8.1, "HSE06": 11.1, "PBEsol": 9.2}, "relaxation_volume_with_the_Fermi_level_at_the_conduction_band_Å3": {"r²SCAN": -2.6, "HSE06": -1.1, "PBEsol": -1.6}}, "saddle": {"charge": -1, "net_spin_μB": 0, "structure_in_r²SCAN": {"point_group_within_0.1_Å": "1", "in_words": "One Ga has 6 F at 1.89 to 1.95 Å, and lies 0.18 Å from a site of Ca, which in the perfect crystal has 8 neighbours at a mean 2.35 Å. One F has 1 Ga at 1.89 Å, 1 Ca at 2.24 Å and 1 Ca at 2.51 Å, and lies 0.84 Å from a site of F, which in the perfect crystal has 4 neighbours at a mean 2.35 Å. One Ca lies between the sites, with 1 F at 2.08 Å and 4 F at 2.24 to 2.44 Å. A site of Ca, which in the perfect crystal has 8 neighbours at a mean 2.35 Å, is empty, with 1 F at 2.29 Å, 5 F at 2.45 to 2.57 Å and 2 F at 2.93 to 2.95 Å from its middle. A site of Ca, which in the perfect crystal has 8 neighbours at a mean 2.35 Å, is empty, with 6 F at 2.34 to 2.64 Å and 2 F at 2.86 to 2.96 Å from its middle. The host's other largest moves are F by 0.74 Å, F by 0.72 Å, F by 0.71 Å and F by 0.60 Å.", "nearest_atoms_Å": ["Ga -1.24 -1.19 1.82", "F 0.03 0.01 1.11", "Ca 0.82 0.67 -0.88", "F -2.52 -0.36 0.70", "F -0.41 -2.48 0.70", "F -0.03 -2.01 3.10", "F -2.46 -2.40 2.72", "F -2.05 0.04 3.10", "F 0.12 0.26 -2.79", "F 2.73 0.45 0.35", "F 0.42 2.62 0.27", "F 2.76 0.43 -2.33", "F 2.94 -2.50 0.41", "F 0.40 2.90 -2.42", "F 0.09 -2.55 -2.39", "F -2.60 3.01 0.42", "F -2.63 0.12 -2.39", "Ca 1.65 1.73 1.96", "F -2.61 3.08 -2.47", "F 3.03 -2.56 -2.50"]}, "Bader_charges_and_volumes_in_r²SCAN": "Ga +2.21 e and 6.7 Å³; F -0.80 e and 15.0 Å³; Ca +1.69 e and 13.2 Å³", "elastic_dipole_eV": {"r²SCAN": [5.9, 5.4, 15.7, 3.1, 3.5, 6.9], "HSE06": [7.5, 7.3, 16.4, 3.1, 3.3, 6.5], "PBEsol": [6.9, 6.5, 15.8, 3.0, 3.2, 6.4]}, "relaxation_volume_Å3": {"r²SCAN": 16.1, "HSE06": 20.0, "PBEsol": 18.1}, "relaxation_volume_with_the_Fermi_level_at_the_conduction_band_Å3": {"r²SCAN": 5.4, "HSE06": 7.8, "PBEsol": 7.3}}, "hop": {"largest_moves_between_its_ends": "Ca by (2.5, -2.5, 0.0) Å", "barrier_eV": {"r²SCAN": 1.74, "HSE06": 1.64, "PBEsol": 1.63}, "migration_dipole_eV": {"r²SCAN": [1.4, 0.9, 11.2, 3.1, 3.5, 6.9], "HSE06": [1.7, 1.5, 10.7, 3.1, 3.3, 6.5], "PBEsol": [2.0, 1.5, 10.9, 3.0, 3.2, 6.4]}, "migration_volume_Å3": {"r²SCAN": 8.0, "HSE06": 8.9, "PBEsol": 8.9}, "slopes_of_the_barrier": {"meV_per_%_of_biaxial_strain": {"(0 0 1)": {"r²SCAN": 41, "HSE06": 24, "PBEsol": 26}, "(0 1 0)": {"r²SCAN": -121, "HSE06": -116, "PBEsol": -120}, "(1 0 0)": {"r²SCAN": -113, "HSE06": -113, "PBEsol": -113}}, "meV_per_%_of_strain_under_uniaxial_stress": {"[1 1 0]": {"r²SCAN": -91, "HSE06": -90, "PBEsol": -89}, "[1 -1 0]": {"r²SCAN": 112, "HSE06": 103, "PBEsol": 102}, "[1 0 -1]": {"r²SCAN": 19, "HSE06": 19, "PBEsol": 17}, "[0 1 1]": {"r²SCAN": -76, "HSE06": -76, "PBEsol": -74}, "[1 0 1]": {"r²SCAN": -83, "HSE06": -79, "PBEsol": -79}, "[0 1 -1]": {"r²SCAN": 16, "HSE06": 17, "PBEsol": 16}}}, "classical_rates_with_an_assumed_prefactor_of_1e13_per_s": {"at_400_°C": {"log10_of_hops_per_s": {"r²SCAN": 0.0, "HSE06": 0.7, "PBEsol": 0.8}, "factor_at_1_GPa_of_pressure": {"r²SCAN": 0.42, "HSE06": 0.39, "PBEsol": 0.39}, "range_of_the_methods_in_decades": 0.8}}}, "agreement_of_the_methods": "Each of the defect's volumes and slopes has 3 methods. Of the 14 that aren't close to zero, they agree on every sign, and their range is a median 9% of the largest size.", "series_in_r²SCAN": {"hydrostatic_pressure": {"volume_change_%": [-1.5, 0.0, 1.5], "pressure_GPa": [1.39, 0.0, -1.29], "lowest_form": {"mean_distance_from_Ga_to_its_5_nearest_F_Å": [1.908, 1.908, 1.909], "mean_distance_from_an_empty_site_of_Ca_to_its_neighbours_Å": [2.607, 2.642, 2.679]}, "saddle": {"mean_distance_from_Ga_to_its_6_nearest_F_Å": [1.917, 1.919, 1.921], "mean_distance_from_an_empty_site_of_Ca_to_its_neighbours_less_any_that_has_left_its_site_Å": [2.555, 2.581, 2.606]}, "barrier_eV": [1.802, 1.736, 1.668]}, "biaxial_strain_on_(0 0 1)_unless_another_is_named": {"strain_%": [-2.0, -1.0, 0.0, 1.0, 2.0], "stress_GPa": [-4.1, -1.99, 0.0, 1.87, 3.64], "volume_change_per_unit_strain": 1.44, "lowest_form": {"plane": ["(0 1 0)", "(0 1 0)", null, "(0 0 1)", "(0 0 1)"], "mean_distance_from_Ga_to_its_5_nearest_F_Å": [1.909, 1.909, 1.908, 1.91, 1.912], "mean_distance_from_an_empty_site_of_Ca_to_its_neighbours_Å": [2.58, 2.61, 2.642, 2.682, 2.722]}, "saddle": {"plane": ["(0 0 1)", "(0 0 1)", null, "(0 1 0)", "(0 1 0)"], "mean_distance_from_Ga_to_its_6_nearest_F_Å": [1.914, 1.917, 1.919, 1.921, 1.923], "mean_distance_from_an_empty_site_of_Ca_to_its_neighbours_less_any_that_has_left_its_site_Å": [2.534, 2.557, 2.581, 2.604, 2.63]}, "barrier_eV": [1.653, 1.698, 1.736, 1.63, 1.523]}, "uniaxial_stress_along_[1 1 0]_unless_another_is_named": {"strain_%": [-1.0, 0.0, 1.0], "stress_GPa": [-1.04, 0.0, 1.02], "volume_change_per_unit_strain": 0.38, "lowest_form": {"direction": ["[1 1 0]", null, "[1 -1 0]"], "mean_distance_from_Ga_to_its_5_nearest_F_Å": [1.911, 1.908, 1.912], "mean_distance_from_an_empty_site_of_Ca_to_its_neighbours_Å": [2.631, 2.642, 2.651]}, "saddle": {"direction": ["[1 -1 0]", null, "[1 1 0]"], "mean_distance_from_Ga_to_its_6_nearest_F_Å": [1.919, 1.919, 1.919], "mean_distance_from_an_empty_site_of_Ca_to_its_neighbours_less_any_that_has_left_its_site_Å": [2.573, 2.581, 2.587]}, "barrier_eV": [1.639, 1.736, 1.67]}}, "run_times": ["r²SCAN relaxation and search for lower states of the perfect supercell, in the DFT code (120 atoms): 142 s on 8 vCPUs (AMD EPYC).", "r²SCAN relaxation and search for lower states, in the DFT code (119 atoms): 152 s on 8 vCPUs (AMD EPYC 9755).", "r²SCAN relaxations and searches for lower states under strain of the perfect supercell, in the DFT code, 5 runs (120 atoms): 189 to 493 s each on 8 vCPUs (AMD EPYC).", "r²SCAN relaxations and searches for lower states under strain, in the DFT code (119 atoms): 1,100 s on 8 vCPUs (AMD EPYC 9755).", "r²SCAN saddle search and search for lower states, in the DFT code (119 atoms): 1,455 s on 8 vCPUs (Intel Xeon).", "r²SCAN saddle searches and searches for lower states under strain, in the DFT code (119 atoms): 1,066 s on 8 vCPUs (AMD EPYC).", "HSE06 relaxation and search for lower states of the perfect supercell, in the DFT code (120 atoms): 22 s on one H200.", "HSE06 relaxation and search for lower states, in the DFT code (119 atoms): 22 s on one H100.", "HSE06 saddle search and search for lower states, in the DFT code (119 atoms): 26 s on one H100.", "PBEsol relaxation and search for lower states of the perfect supercell, in the DFT code (120 atoms): 75 s on 8 vCPUs (AMD EPYC).", "PBEsol relaxation and search for lower states, in the DFT code (119 atoms): 86 s on 8 vCPUs (AMD EPYC 9755).", "PBEsol saddle search and search for lower states, in the DFT code (119 atoms): 75 s on 8 vCPUs (AMD EPYC 9755)."]}